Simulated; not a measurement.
{"formula": "Ag3Co(CN)6", "space_group": "P-31m", "property": "infrared spectrum", "method": {"name": "r²SCAN, from the harmonic vibrations at Γ and the Born charges", "program": "dft", "known_error": "In our tests of r²SCAN on 200 measured infrared and Raman lines of 41 crystals, half of the frequencies were within 1.6% and nine in ten within 7%, soft ones worst, but no intensity was compared with a measurement."}, "notes": ["By symmetry, the optical modes are 4A1g + 6Eg, seen in Raman spectra alone; 6A2u + 9Eu, seen in infrared spectra alone; and 3A1u + 2A2g, seen in neither.", "Only a few kinds of bond are examined in naming a mode's motion, so it may also stretch others.", "The lines are at their harmonic, transverse frequencies. Stability away from Γ wasn't calculated. Intensities are areas, averaged over directions and for a mole of the formula as it's written. A relative one has the largest as 100, and is null where symmetry forbids the line. Brackets give the direction of the field that is absorbed. Only the main shares of the kinetic energy are given.", "The remaining notes are on the crystal's structure and ground state.", "The gap in r²SCAN is typically 20 to 30% too narrow, by our tests."], "caution": "Some of these results are doubtful; see the notes after them.", "structure": {"cell": {"a": 6.658, "c": 7.411}, "sites": [["Ag", "3f", 0.5, 0, 0], ["Co", "1b", 0, 0, 0.5], ["C", "6k", 0.2218, 0, 0.3462], ["N", "6k", 0.3455, 0, 0.2366]], "relaxed_in": "r²SCAN", "starting_structure": "a calculated one from the Materials Project"}, "values": {"infrared_active_lines": 15, "strongest_line_cm-1": 2227, "its_intensity_km_per_mol": 858, "total_intensity_km_per_mol": 2213, "highest_polar_longitudinal_frequency_cm-1": 2237, "lines": [{"frequency_cm-1": 41, "symmetry": "A1u", "relative_intensity": null, "raman_active": false, "kinetic_energy": "Ag 96%"}, {"frequency_cm-1": 42, "symmetry": "Eu (⊥ c)", "relative_intensity": 0, "raman_active": false, "kinetic_energy": "Ag 94%"}, {"frequency_cm-1": 49, "symmetry": "A2u (∥ c)", "relative_intensity": 0, "raman_active": false, "kinetic_energy": "Ag 88%"}, {"frequency_cm-1": 51, "symmetry": "Eu (⊥ c)", "relative_intensity": 2, "raman_active": false, "kinetic_energy": "Ag 68%"}, {"frequency_cm-1": 89, "symmetry": "A2g", "relative_intensity": null, "raman_active": false, "kinetic_energy": "N 69%, C 31%", "motion": "shifts CN groups"}, {"frequency_cm-1": 97, "symmetry": "Eg", "relative_intensity": null, "raman_active": true, "kinetic_energy": "N 73%, C 27%", "motion": "shifts CN groups"}, {"frequency_cm-1": 136, "symmetry": "Eu (⊥ c)", "relative_intensity": 11, "raman_active": false, "kinetic_energy": "N 47%, Ag 37%", "motion": "shifts CN groups"}, {"frequency_cm-1": 147, "symmetry": "Eg", "relative_intensity": null, "raman_active": true, "kinetic_energy": "N 89%", "motion": "shifts CN groups"}, {"frequency_cm-1": 172, "symmetry": "A1g", "relative_intensity": null, "raman_active": true, "kinetic_energy": "N 90%", "motion": "shifts CN groups"}, {"frequency_cm-1": 184, "symmetry": "A1u", "relative_intensity": null, "raman_active": false, "kinetic_energy": "N 80%, C 16%", "motion": "shifts CN groups"}, {"frequency_cm-1": 186, "symmetry": "Eu (⊥ c)", "relative_intensity": 4, "raman_active": false, "kinetic_energy": "N 80%", "motion": "shifts CN groups"}, {"frequency_cm-1": 193, "symmetry": "A2u (∥ c)", "relative_intensity": 0, "raman_active": false, "kinetic_energy": "N 80%", "motion": "shifts CN groups"}, {"frequency_cm-1": 282, "symmetry": "A2u (∥ c)", "relative_intensity": 3, "raman_active": false, "kinetic_energy": "Ag 38%, Co 32%, C 25%"}, {"frequency_cm-1": 291, "symmetry": "Eu (⊥ c)", "relative_intensity": 3, "raman_active": false, "kinetic_energy": "N 34%, Co 29%, Ag 27%"}, {"frequency_cm-1": 341, "symmetry": "A2g", "relative_intensity": null, "raman_active": false, "kinetic_energy": "C 69%, N 31%", "motion": "turns CN groups"}, {"frequency_cm-1": 343, "symmetry": "Eg", "relative_intensity": null, "raman_active": true, "kinetic_energy": "C 71%, N 29%", "motion": "turns CN groups"}, {"frequency_cm-1": 452, "symmetry": "Eu (⊥ c)", "relative_intensity": 2, "raman_active": false, "kinetic_energy": "C 84%, N 16%", "motion": "turns CN groups"}, {"frequency_cm-1": 453, "symmetry": "A1u", "relative_intensity": null, "raman_active": false, "kinetic_energy": "C 83%, N 17%", "motion": "turns CN groups"}, {"frequency_cm-1": 492, "symmetry": "Eg", "relative_intensity": null, "raman_active": true, "kinetic_energy": "C 89%", "motion": "turns CN groups"}, {"frequency_cm-1": 492, "symmetry": "A1g", "relative_intensity": null, "raman_active": true, "kinetic_energy": "C 85%, N 15%", "motion": "turns CN groups"}, {"frequency_cm-1": 508, "symmetry": "Eu (⊥ c)", "relative_intensity": 18, "raman_active": false, "kinetic_energy": "C 63%, N 29%"}, {"frequency_cm-1": 520, "symmetry": "A2u (∥ c)", "relative_intensity": 10, "raman_active": false, "kinetic_energy": "C 66%, N 28%", "motion": "turns CN groups"}, {"frequency_cm-1": 536, "symmetry": "Eg", "relative_intensity": null, "raman_active": true, "kinetic_energy": "N 54%, C 46%", "motion": "shifts CN groups"}, {"frequency_cm-1": 545, "symmetry": "A1g", "relative_intensity": null, "raman_active": true, "kinetic_energy": "C 50%, N 50%", "motion": "shifts CN groups"}, {"frequency_cm-1": 601, "symmetry": "Eu (⊥ c)", "relative_intensity": 8, "raman_active": false, "kinetic_energy": "C 39%, Co 38%, N 21%", "motion": "stretches Co–C"}, {"frequency_cm-1": 604, "symmetry": "A2u (∥ c)", "relative_intensity": 0, "raman_active": false, "kinetic_energy": "Co 42%, C 33%, N 22%", "motion": "stretches Co–C"}, {"frequency_cm-1": 2227, "symmetry": "Eu (⊥ c)", "relative_intensity": 100, "raman_active": false, "kinetic_energy": "C 54%, N 46%", "motion": "stretches C–N"}, {"frequency_cm-1": 2228, "symmetry": "A2u (∥ c)", "relative_intensity": 97, "raman_active": false, "kinetic_energy": "C 54%, N 46%", "motion": "stretches C–N"}, {"frequency_cm-1": 2233, "symmetry": "Eg", "relative_intensity": null, "raman_active": true, "kinetic_energy": "C 55%, N 45%", "motion": "stretches C–N"}, {"frequency_cm-1": 2266, "symmetry": "A1g", "relative_intensity": null, "raman_active": true, "kinetic_energy": "C 56%, N 44%", "motion": "stretches C–N"}]}, "ground_state": {"method": "r²SCAN", "program": "dft", "energy_above_hull_meV_per_atom": 370, "magnetic_order": "none"}, "notes_on_the_results": {"notes": ["The second strongest line, at 2228 cm⁻¹, is 97% as strong as the strongest, so a small error could make them change places.", "The Born charges, as means over directions and each element's atoms, are 0.92 for Ag, −1.14 for Co, 0.61 for C and −0.89 for N. A line's dipole needn't follow from the mean Born charges, since their principal values run from 0.30 to 1.19 for C and from −1.57 to −0.48 for N.", "The remaining notes are on the crystal's structure and ground state.", "The crystal's relaxation moved far from the starting structure."]}, "run_times": {"this_property": ["r²SCAN DFPT Γ-point phonons, permittivity and Born charges with their ground state (16 atoms, 48 k-points, further k-points of its own for the field's response): 17 s on 16 vCPUs (AMD EPYC)."]}}